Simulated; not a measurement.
{"formula": "Sc3Au4Ga2", "space_group": "C2/m", "property": "electric field gradients and quadrupole couplings", "method": {"name": "r²SCAN", "program": "dft", "known_error": "These runs use's own PAW data, which differ from the ground state's."}, "notes": ["The gradients are for atoms at rest. Vzz is the tensor's principal value of largest size. A coupling is the size of eQVzz/h, for the isotope's tabulated quadrupole moment Q (Stone, IAEA, INDC(NDS)-0833, 2021). A site's number counts its element's sites in the structure's order.", "Spin–orbit coupling is left out, which can move the gradients at and beside Au. In our tests it moved some heavy elements' by next to nothing, and Bi's in Bi₂Se₃ by over half."], "caution": "Some of these results are doubtful; see the notes after them.", "values": {"sites": {"Sc1": {"Vzz_1e21_V_per_m2": -1.27, "asymmetry": 0.2, "isotope": "45Sc", "quadrupole_coupling_size_MHz": 6.74, "highest_NQR_line_MHz": 1.44}, "Sc2": {"Vzz_1e21_V_per_m2": 0.96, "asymmetry": 0.17, "isotope": "45Sc", "quadrupole_coupling_size_MHz": 5.13, "highest_NQR_line_MHz": 1.1}, "Au1": {"Vzz_1e21_V_per_m2": 31.5, "asymmetry": 0.03, "Vzz_axis": "at 89° to its shortest bond (to Ga)", "isotope": "197Au", "quadrupole_coupling_size_MHz": 417, "highest_NQR_line_MHz": 208}, "Au2": {"Vzz_1e21_V_per_m2": 41.2, "asymmetry": 0.01, "Vzz_axis": "at 88° to its shortest bond (to Ga)", "isotope": "197Au", "quadrupole_coupling_size_MHz": 545, "highest_NQR_line_MHz": 273}, "Ga": {"Vzz_1e21_V_per_m2": 12.9, "asymmetry": 0.14, "isotope": "69Ga", "quadrupole_coupling_size_MHz": 53.4, "highest_NQR_line_MHz": 26.8}}}, "structure": {"cell": {"a": 10.084, "b": 4.461, "c": 8.407, "beta": 118.93}, "sites": [["Sc", "2a", 0, 0, 0], ["Sc", "4i", 0.3409, 0, 0.3216], ["Au", "4i", 0.0698, 0, 0.3941], ["Au", "4i", 0.2838, 0, 0.9336], ["Ga", "4i", 0.3727, 0, 0.7013]], "relaxed_in": "r²SCAN", "starting_structure": "a calculated one from the Alexandria database"}, "ground_state": {"method": "r²SCAN", "program": "dft", "energy_above_hull_meV_per_atom": 52, "magnetic_order": "none"}, "notes_on_the_results": {"notes": ["By Löwdin's projections in the DFT code, Au1's d orbitals hold 9.56 electrons, and dxy + dx²−y² − (dxz + dyz)/2 − dz² is −0.05, with z along the axis of Vzz; Au2's d orbitals hold 9.59 electrons, and dxy + dx²−y² − (dxz + dyz)/2 − dz² is −0.05, with z along the axis of Vzz. These counts move charge from anions to cations, so they compare only between sites with like neighbours, and to about 0.03 electron. A positive imbalance makes Vzz more positive, but uneven p orbitals, which aren't counted, often outweigh it.", "The gradient at Au1 and Au2 is less sure than the known error says. Those of linear gold(I) were 11 to 38% too small, and those of square-planar gold(III) up to 1.9 mm/s off, most of all where the measured one is near zero.", "At Sc1, Sc2 and Ga, a coarser mesh of k-points may change the gradient by up to a quarter, or by 0.04 × 10²¹ V/m² where it is small."]}, "run_times": {"this_property": ["r²SCAN single point with electric field gradients (9 atoms, 2,592 k-points): 50 s on 16 vCPUs (Intel Xeon).", "r²SCAN single point with electric field gradients on a coarser k-mesh as a check (9 atoms, 1,176 k-points): 76 s on 4 vCPUs (Intel Xeon).", "r²SCAN single point (9 atoms, 576 k-points): 16 s on 16 vCPUs (AMD EPYC).", "Together these used 23 vCPU-minutes."]}}